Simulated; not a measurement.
{"what": "Modifying a surface, as before an etch: added HBr, on bare Si(100), with buckled dimers (p(2×2))", "coverage": "4 HBr molecules in the cell, which is 3.4 per nm², or 1/2 for each (1×1) cell of the unreconstructed face", "series": "The coverage changes, through 1, 2, 4, 6 and 8 in the cell.", "method": "Plane-wave PAW DFT in our DFT code, with a smooth cutoff centred on 570 eV, a Γ-centred 3×3 mesh, a dipole correction, and Gaussian smearing of 0.02 eV, extrapolated to zero. Slabs and gases were relaxed in r²SCAN+rVV10. RPBE, rev-vdW-DF2 and HSE06 are single points on the r²SCAN+rVV10 structures and lattice, and of those only rev-vdW-DF2 has dispersion. The cell keeps the untreated lattice, so a modified layer can be strained. Energies have no zero-point, thermal or spin–orbit terms, and none is a barrier. Each slab's energy had a search for lower electronic states, spin-polarised ones included (a lighter one in HSE06). Each gas is the lowest of a few shapes, in each functional's own lowest spin, which needn't be the measured ground state.", "starting_surface": "H₁₆Si₅₆, over 118.2 Å². The slab was cut from the bulk crystal, with 7 atomic layers and an H-capped back. The lowest 2 layers and their H are held. The p(2×2) buckling stands in for the real face's closely related c(4×2).", "search": "Basin hopping with short anneals, on the learned potentials PET-MAD-XS and PET-MAD-S (1.6), which have no spin, tried 8,352 structures, with the added atoms on the surface, in its bonds and beneath it. The lowest structures on like materials, from other starting surfaces and with other added elements were also tried here, first on a learned potential. The surface's own atoms could move, but none was added or lost. A structure didn't count if a molecule had come off (but for a hydride that hydrogen bonds hold), if two like added atoms had bonded, if one lay among the held atoms, or if it stood over 6 Å above the starting top. DFT calculated 16 of them and relaxed 8, with PET-MAD-S choosing the optimiser's steps. The lowest in this cell needn't be the real surface's form, nor one that it can reach.", "known_errors": "This kind's check against measurements passed for structures, and missed for energies and levels. In r²SCAN+rVV10, 25 bond lengths of adatoms on metals, Si and Ge were off by a mean 1.3% (0.03 Å), and the commonest site was right in all 30 layers, though for I on Ni(100) the lowest structure was a rebuilt one, and not the measured overlayer. It overbound H, O, Cl and I on metals by a mean 12% of the bond to the free atom (0.41 eV in 14 cases, against a mark of 8%), and by 28% in the four with a halogen. On those 14, rev-vdW-DF2 erred by 12% and RPBE by 5%. They take the lowest calculated coverage, which can be below the measured one. In r²SCAN+rVV10, eight changes of a work function, ionisation energy or electron affinity were off by a mean 38% (0.51 eV, against a mark of 25%), and 11 of 12 measured signs were right. The largest error was 87% (2.6 eV), for O on diamond, where the search found a rebuilt layer that the real surface needn't have. No binding energy was checked on a semiconductor. Against nine measured enthalpies of reactions among main-group gases, the bare electronic energies were off by a mean 2% (0.16 eV) in r²SCAN+rVV10, 8% in RPBE, 5% in rev-vdW-DF2 and 2% in HSE06. Against four of tungsten's fluorides, which also lack spin–orbit coupling, r²SCAN+rVV10 overbound by a mean 7% (0.9 eV). Removal energies haven't been checked against measurements, and aren't etch rates. They can jump by several eV between coverages, with how well the hole heals. Of about 1,600 whose remaining atoms another calculation also reached, a fifth were over 10% lower with the rest in its lowest known form. RPBE's removal energies can be far below the others'. In one test each on Si, TiN and HfO₂, relaxing the slabs in RPBE at its own volume raised them by 1, 5 and 19% (up to 0.65 eV), which closed under a fifth of that difference. A second search, twice as hard and from another seed, ended over 0.05 eV a cell above or below the first in 3 of 78 plain overlayers, and in 33 of 76 rebuilt layers. Those 33 differed by a median 3% of the mean reaction energy (0.04 eV), and four by over 10%. On the same structures and one k-point, VASP differed from our DFT code by a mean 0.7% in both 173 reaction energies (0.01 eV) and 100 removal energies (0.03 eV).", "lowest_structure_in_r²SCAN+rVV10": "The added atoms lie on the surface, and break none of its back bonds. Still whole: 0 of the 4 HBr.", "reaction_energies_eV (negative is downhill)": [{"reaction": "HBr(g) → HBr(surface, split or whole)", "mean_from_the_starting_surface": {"r²SCAN+rVV10": -3.07, "RPBE": -2.44, "rev-vdW-DF2": -2.81, "HSE06": -2.88}, "methods_on_its_sign": "they agree", "mean_from_2_to_4_in_the_cell": {"r²SCAN+rVV10": -3.12, "RPBE": -2.48, "rev-vdW-DF2": -2.85, "HSE06": -2.92}}], "taking_off_an_atom": {"about": "The energy to take one atom of the surface into the gas, alone or with ligands from within 5 Å. PET-MAD-S ranked up to 12 unlike atoms that have enough within that reach, mostly with only their own and the nearest others, and DFT relaxed what the easiest of those left behind. That had no further search, so each value is an upper bound on its reaction's energy in this cell. A lone atom was taken from a modified site. Bonds and moves are net changes, since a like atom can drop into the hole. Only these products were tried.", "from_this_surface": [{"leaves_as": "SiBr(g)", "its_unpaired_electrons_in_r²SCAN+rVV10": 1, "energy_eV": {"r²SCAN+rVV10": 6.36, "RPBE": 5.29, "rev-vdW-DF2": 5.92, "HSE06": 6.17}, "methods_on_the_sign": "they agree", "bonds_cut": {"Si–Si": 3}, "its_ligands": "It had 1 of its 1 ligand already.", "atoms_tried": 3, "largest_move_of_the_rest_Å": 0.95}, {"leaves_as": "SiBr₂(g)", "its_unpaired_electrons_in_r²SCAN+rVV10": 0, "energy_eV": {"r²SCAN+rVV10": 6.11, "RPBE": 4.72, "rev-vdW-DF2": 5.43, "HSE06": 5.7}, "methods_on_the_sign": "they agree", "bonds_cut": {"Si–Si": 3, "Si–H": 1, "Si–Br": 2}, "net_bonds_gained_by_the_rest": {"Si–H": 1}, "its_ligands": "It had none of its 2 ligands, and took 2 from other atoms.", "atoms_tried": 1, "largest_move_of_the_rest_Å": 1.92}, {"leaves_as": "SiBr₄(g)", "its_unpaired_electrons_in_r²SCAN+rVV10": 0, "energy_eV": {"r²SCAN+rVV10": 7.03, "RPBE": 5.71, "rev-vdW-DF2": 6.72, "HSE06": 6.64}, "methods_on_the_sign": "they agree", "bonds_cut": {"Si–Si": 3, "Si–H": 1, "Si–Br": 4}, "net_bonds_gained_by_the_rest": {"Si–H": 1}, "its_ligands": "It had none of its 4 ligands, and took 4 from other atoms.", "atoms_tried": 1, "largest_move_of_the_rest_Å": 1.94, "with_the_rest_in_its_lowest_known_form": {"about": "Another calculation reached a lower structure of the remaining atoms, by taking SiH₂ off the surface with added H (6 in the cell). Getting there from this one may take several hops, which weren't calculated.", "energy_eV": {"r²SCAN+rVV10": 6.51, "RPBE": 4.97, "rev-vdW-DF2": 5.97, "HSE06": 6.1}}}], "from_the_starting_surface": [{"leaves_as": "Si(g)", "its_unpaired_electrons_in_r²SCAN+rVV10": 2, "energy_eV": {"r²SCAN+rVV10": 6.2, "RPBE": 5.56, "rev-vdW-DF2": 5.83, "HSE06": 6.2}, "methods_on_the_sign": "they agree", "bonds_cut": {"Si–Si": 3}, "atoms_tried": 4, "largest_move_of_the_rest_Å": 0.83}]}, "the_modified_layer": {"about": "All in r²SCAN+rVV10, as means over each group. For the surface's own atoms, two numbers are the values before and after the modification. Bonds are judged by distance. A back bond joins two of the starting surface's atoms, other than H and terminal groups, and counts as broken once it's 25% longer or another atom has gone into it. ICOHP (more negative for a stronger covalent bond, and not a bond energy) and the bond order ICOBI come from our DFT code's own, still provisional projection, and compare only between bonds of the same elements. Bader's charges are left out where their basins are in doubt. Löwdin's depend on the projection, and show only trends.", "added_atoms": [{"atoms": "4 Br, bonded to 1 Si", "height_over_those_Å": 2.07, "Bader_charge_e": -0.69, "Löwdin_charge_e": -0.18, "Br–Si": {"length_Å": 2.244, "ICOHP_eV": -6.23, "ICOBI": 0.91}}, {"atoms": "4 H, bonded to 1 Si", "height_over_those_Å": 1.4, "Bader_charge_e": -0.65, "Löwdin_charge_e": -0.02, "H–Si": {"length_Å": 1.489, "ICOHP_eV": -6.12, "ICOBI": 0.94}}], "lowest_and_highest_added_atom_over_the_starting_top_Å": [1.14, 1.76], "mean_distance_to_the_nearest_like_added_atom_Å": {"H": 5.16, "Br": 5.23}, "the_surface's_atoms": [{"atoms": "4 Si, bonded to 1 Br of the added atoms", "rise_Å": 0.42, "Bader_charge_e": [-0.35, 0.54], "change_of_Löwdin_charge_e": 0.06, "back_bonds_an_atom": {"before": 3.0, "kept": 3.0}, "kept_back_bonds": {"to": "Si", "length_Å": [2.334, 2.373], "ICOHP_eV": [-5.75, -5.33], "ICOBI": [1.018, 0.9]}}, {"atoms": "4 Si, bonded to 1 H of the added atoms", "rise_Å": -0.25, "Bader_charge_e": [0.32, 0.77], "change_of_Löwdin_charge_e": 0.28, "back_bonds_an_atom": {"before": 3.0, "kept": 3.0}, "kept_back_bonds": {"to": "Si", "length_Å": [2.369, 2.376], "ICOHP_eV": [-5.43, -5.32], "ICOBI": [0.983, 0.919]}}], "broken_back_bonds_in_the_cell": 0}, "levels_eV": {"about": "The edges are the highest filled and lowest empty levels on the mesh, from the vacuum over the top face. The whole slab's are often states of its untreated back. They are a thin slab's, which may be surface states, and aren't the bulk's ionisation energy or electron affinity.", "edges": {"r²SCAN+rVV10": {"before": {"whole_slab": [-5.34, -4.99]}, "after": {"whole_slab": [-5.85, -4.46]}}, "HSE06": {"before": {"whole_slab": [-5.5, -4.79]}, "after": {"whole_slab": [-6.14, -4.31]}}}, "rise_of_the_vacuum_level_over_the_held_atoms'_potential": {"r²SCAN+rVV10": 0.24, "RPBE": 0.27, "rev-vdW-DF2": 0.28, "HSE06": 0.3}}, "other_structures": {"others_that_r²SCAN+rVV10_relaxed_to_within_0.01_to_0.2_eV_a_cell": 5}, "structure": {"about": "Relaxed in r²SCAN+rVV10, in Cartesian Å, and without its 48 deepest atoms.", "cell": [[10.872, 0.0, 0.0], [0.0, 10.872, 0.0], [0.0, 0.0, 29.0]], "added": ["Br 2.61 5.54 12.99", "Br 8.05 0.11 12.98", "Br 8.26 5.33 12.98", "Br 2.83 10.77 12.98", "H 5.58 8.01 12.36", "H 0.14 2.58 12.36", "H 10.73 8.30 12.36", "H 5.29 2.86 12.36"], "others": ["Si 5.94 7.65 10.96", "Si 0.50 2.22 10.96", "Si 4.93 3.22 10.96", "Si 10.37 8.66 10.96", "Si 3.23 4.93 10.92", "Si 8.66 10.36 10.92", "Si 7.65 5.94 10.91", "Si 2.21 0.51 10.91", "Si 4.16 6.73 9.72", "Si 1.42 4.00 9.72", "Si 6.86 9.43 9.72", "Si 9.60 1.29 9.72", "Si 6.71 4.14 9.72", "Si 1.28 9.58 9.72", "Si 4.01 1.44 9.72", "Si 9.45 6.88 9.72", "Si 2.72 8.15 8.48", "Si 5.44 0.00 8.48", "Si 8.15 2.72 8.48", "Si 0.00 5.44 8.48", "Si 5.44 5.44 8.23", "Si 10.87 0.00 8.23", "Si 2.72 2.72 8.23", "Si 8.15 8.15 8.23"]}, "run_times": ["r²SCAN+rVV10 relaxation of the starting surface in our DFT code, with other functionals' single points (72 atoms): 426 s on 16 vCPUs (AMD EPYC).", "r²SCAN+rVV10 relaxations of a gas in our DFT code, with other functionals' single points, 5 runs (1 to 5 atoms): 101 to 578 s each on 8 vCPUs (AMD EPYC, Intel Xeon).", "r²SCAN+rVV10 relaxations with the treatment undone, in our DFT code (72 atoms): 180 s on 16 vCPUs (AMD EPYC 9755).", "r²SCAN+rVV10 relaxations of the surfaces that products leave behind, in our DFT code, with other functionals' single points, 2 runs (71 to 77 atoms): 1,084 to 4,408 s each on 16 vCPUs (AMD EPYC, Intel Xeon).", "HSE06 single points in our DFT code, from r²SCAN+rVV10's states, 2 runs (71 to 80 atoms): 52 to 65 s each on one H200.", "basin hopping on the learned potentials PET-MAD-XS and PET-MAD-S (1.6), 2 runs (80 atoms): 952 to 1,500 s each on 16 vCPUs (AMD EPYC).", "r²SCAN+rVV10 relaxations of a coverage's candidates in our DFT code, with other functionals' single points (80 atoms): 1,272 s on 16 vCPUs (Intel Xeon).", "relaxations with a learned potential, and not DFT, 2 runs (80 atoms): 1 s each on one shared H100.", "a look for atoms to remove, on the learned potential PET-MAD-S (1.6): 25 s on 16 vCPUs (AMD EPYC)."]}